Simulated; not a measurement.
{"formula": "LiCd4F10", "space_group": "C2/m", "property": "magnetic ground state among collinear orders", "method": {"name": "r²SCAN", "program": "dft", "known_error": "On insulators without a U in our tests, it told rightly whether a magnet has a net moment or is an antiferromagnet in 124 of 135, missed measured ordered moments by 0.4 μB on average, and gave an order to 9 of 22 that really have none. Its competing phases and elements may have used any of our builds. Put on one zero, their energies agreed within 0.13 meV per atom in nine of ten, but about one magnetic run in fifty ended in another state."}, "notes": ["The moments are spins alone, and a site's is that within a sphere whose radius is about 0.4 of its atom's shortest bond.", "A label such as F4 counts that element's sites, in the structure's order.", "Where the moments lie on non-metals, the gap in r²SCAN can be far narrower than a hybrid functional's."], "caution": "Some of these results are doubtful; see the notes after them.", "values": {"magnetic_order": "ferromagnetic", "kind_of_order_is_decided_in_this_method": false, "net_moment_μB_per_formula_unit": 1.0, "magnetisation_T": 0.063, "site_moments_μB": {"F4": 0.47}, "list_of_orders_from_another_structure_or_filling": [{"order": "spins opposed in 1/3 of the F4–F4 pairs at 2.34 Å, 2/3 at 4.46 Å and all at 14.08 Å", "energy_meV_per_magnetic_atom": -12.8}, {"order": "spins opposed in 2/3 of the F4–F4 pairs at 2.34 Å, none at 4.46 Å and all at 14.08 Å", "energy_meV_per_magnetic_atom": -4.8}, {"order": "parallel spins", "energy_meV_per_magnetic_atom": 0}, {"order": "spins opposed in none of the F4–F4 pairs at 2.34 Å, none at 4.46 Å and all at 14.08 Å", "energy_meV_per_magnetic_atom": 0.0}]}, "structure": {"cell": {"a": 6.592, "b": 3.786, "c": 14.956, "beta": 95.85}, "sites": [["Li", "2a", 0, 0, 0], ["Cd", "4i", 0.1914, 0, 0.6051], ["Cd", "4i", 0.4258, 0, 0.1849], ["F", "4i", 0.0787, 0, 0.1302], ["F", "4i", 0.1541, 0, 0.4477], ["F", "4i", 0.2288, 0, 0.7625], ["F", "4i", 0.3736, 0, 0.027], ["F", "4i", 0.4631, 0, 0.3422]], "relaxed_in": "r²SCAN", "starting_structure": "a calculated one from the Alexandria database"}, "ground_state": {"method": "r²SCAN", "program": "dft", "energy_above_hull_meV_per_atom": 34}, "notes_on_the_results": {"notes": ["By their coarse meshes of k-points, the list's energies can be several meV off.", "The runs in the list of orders had another structure, spin state or filling of the orbitals than the ground state, so their energies don't measure the coupling of its spins.", "The crystal's relaxation began in space group R-3m with 15 atoms in the primitive cell, and didn't keep that symmetry.", "The magnetic order is undecided, since an order that lay near or below parallel spins in rougher runs has no final run on this structure. The values are for the lowest that has one.", "This is the lowest state found from 16 collinear starts. The list's distances and energies, per magnetic atom, are from rougher runs with fewer k-points, on one structure from earlier in the search, far from the final one. With the two compared states relaxed and with the full k-points, the best other state lies 1.5 meV per magnetic atom higher. The list leaves out further states, from +5.7 up. In the list, the states at 0 and 0.0 are metals. The atoms that count as magnetic here are 1/5 of the F.", "Parallel spins gain 208 meV per magnetic atom by a distortion that changes the crystal's symmetry, to which an opposed order led.", "Another order, which lay level with parallel spins in the rougher runs, has no final run on this state's structure. So their lead may be smaller."]}}